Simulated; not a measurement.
{"formula": "CeAu2In4", "space_group": "Pnma", "property": "Mössbauer parameters", "of": {"nucleus": "197Au"}, "method": {"name": "r²SCAN", "program": "dft", "known_error": "Those of linear gold(I) were 11 to 38% too small, and those of square-planar gold(III) up to 1.9 mm/s off, most of all where the measured one is near zero. These runs use the DFT code's usual PAW data, as the ground state did."}, "notes": ["The hyperfine field rests on the calculated magnetic order, leaves out its orbital and dipolar parts, which can be as large, and isn't given as a value. It has hardly been tested at this nucleus, and may be several times off.", "Spin–orbit coupling is left out, which can move the gradients at and beside Ce, Au and In. In our tests it moved some heavy elements' by next to nothing, and Bi's in Bi₂Se₃ by over half.", "The gradients are those of the magnetic state, whose order, uneven filling of the orbitals or slight distortion can give a site a gradient or an asymmetry that the structure's symmetry forbids.", "Where the asymmetry is near 1, the signs and Vzz's axis say little.", "A range runs over a site's atoms, which the magnetic state makes differ.", "The line was fitted to shifts from −1.47 to +2.45 mm/s, so one outside that range may be further off.", "The remaining notes are on the crystal's structure and ground state.", "r²SCAN leaves the 4f electron of trivalent Ce at the Fermi level, which can make an insulator a metal. A partly filled 4f shell has several states in r²SCAN, and a calculation can end in one that is up to 0.1 eV per atom above the lowest.", "r²SCAN can give a metal moments that are too large, or that the real one lacks, and can choose the wrong order."], "caution": "Some of these results are doubtful; see the notes after them.", "values": {"sites": {"Au1": {"isomer_shift_mm_per_s": null, "quadrupole_splitting_mm_per_s": 0.43, "Vzz_1e21_V_per_m2": 4.04, "asymmetry": {"from": 0.18, "to": 0.2}, "Vzz_axis": "towards a neighbouring In", "contact_hyperfine_field_T": null}, "Au2": {"isomer_shift_mm_per_s": null, "quadrupole_splitting_mm_per_s": 0.62, "Vzz_1e21_V_per_m2": 5.12, "asymmetry": {"from": 0.96, "to": 0.98}, "contact_hyperfine_field_T": null}}}, "structure": {"cell": {"a": 18.519, "b": 4.698, "c": 7.47}, "sites": [["Ce", "4c", 0.1406, 0.25, 0.0241], ["Au", "4c", 0.2164, 0.25, 0.5345], ["Au", "4c", 0.4629, 0.25, 0.742], ["In", "4c", 0.0657, 0.25, 0.4817], ["In", "4c", 0.3104, 0.25, 0.2352], ["In", "4c", 0.3155, 0.25, 0.8265], ["In", "4c", 0.4645, 0.25, 0.357]], "relaxed_in": "r²SCAN", "starting_structure": "a measured one from the Crystallography Open Database"}, "ground_state": {"method": "r²SCAN", "program": "dft", "energy_above_hull_meV_per_atom": 0, "magnetic_order": "ferrimagnetic", "kind_of_order_is_decided_in_this_method": false}, "notes_on_the_results": {"notes": ["The parameters are for atoms at rest. Velocities are for the γ ray of 77.3 keV. The splitting has the sign of eQVzz, for the ground level's tabulated quadrupole moment Q of +547 mb (Stone, IAEA, INDC(NDS)-0833, 2021). A site's number counts its element's sites in the structure's order.", "At Au1 the isomer shift comes out as +2.83 mm/s.", "At Au1 the calculation gives a contact hyperfine field of −12.4 to +0.2 T, counted as positive along the crystal's net spin moment.", "At Au2 the isomer shift comes out as +3.10 mm/s.", "At Au2, a coarser mesh of k-points changes the quadrupole splitting by 0.03 mm/s.", "At Au2 the asymmetry is so near 1 that the quadrupole splitting and Vzz have no sign.", "At Au2 the calculation gives a contact hyperfine field of −8.0 to −0.8 T, counted as positive along the crystal's net spin moment.", "The isomer shift is against a source in Pt, from the density at the nucleus by a straight line that is fitted to the measured shifts of 12 sites. It misses those by nearly a fifth of their range, so the shift isn't given as a value.", "The remaining notes are on the crystal's structure and ground state.", "The magnetic order is undecided, since the lowest states are too close to rank with confidence."]}, "run_times": {"this_property": ["r²SCAN single point with electric field gradients (28 atoms, 160 k-points, spin-polarised): 8.2 min on 16 vCPUs (Intel Xeon).", "r²SCAN single point with electric field gradients on a coarser k-mesh as a check, 3 runs (28 atoms, 100 k-points, spin-polarised): 5.3 to 7.0 min each on 16 vCPUs (Intel Xeon), summing to 18 min.", "r²SCAN search for the lowest filling of the orbitals with electric field gradients on a coarser k-mesh as a check (28 atoms, 100 k-points, spin-polarised): 59 min on 16 vCPUs (Intel Xeon).", "Together these used 23 vCPU-hours."]}}